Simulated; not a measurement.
{"formula": "AcI2Br", "space_group": "Cmcm", "property": "Bader charges", "method": {"name": "r²SCAN+rVV10, with Bader's analysis of the density", "program": "our DFT code", "known_error": "In our tests on over 100 crystals, our DFT code's and VASP's mean charges of an element differed by 0.01 e in the median, and by about 0.3 e at most, in perchlorates, where our DFT code's match a calculation with all the electrons."}, "notes": ["A Bader charge is not an oxidation state: in a salt it's usually smaller, and in an alloy it also counts how the atoms share the space.", "Our own script averages the atoms' charges, and gives any maximum of the density on a bond between two like atoms of a non-metal or metalloid to those atoms.", "The values leave out spin–orbit coupling.", "The remaining notes are on the crystal's structure and ground state.", "The gap of a halide in r²SCAN+rVV10 is typically 25 to 35% too narrow, by our tests.", "With spin–orbit coupling a gap in r²SCAN+rVV10 is usually too narrow, so it needn't be nearer the real one than the gap without."], "values": {"mean_charges_e": {"Ac": 2.08, "I": -0.68, "Br": -0.73}, "mean_basin_volumes_Å3": {"Ac": 25.6, "I": 46.1, "Br": 39.4}}, "structure": {"cell": {"a": 4.514, "b": 13.754, "c": 10.162}, "sites": [["Ac", "4c", 0, 0.2393, 0.25], ["I", "8f", 0, 0.1373, 0.5629], ["Br", "4c", 0, 0.5892, 0.25]], "relaxed_in": "r²SCAN+rVV10", "starting_structure": "a calculated one from the Alexandria database"}, "ground_state": {"method": "r²SCAN+rVV10", "program": "our DFT code", "energy_above_hull_meV_per_atom": 24, "magnetic_order": "none"}, "run_times": {"this_property": ["Our DFT code, r²SCAN+rVV10 single point with Bader charges (8 atoms, 144 k-points): 64 s on 4 vCPUs (Intel Xeon)."]}}